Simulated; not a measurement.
{"formula": "NaAuSiH6", "space_group": "P1", "property": "relaxed structure and formation energy", "method": {"name": "r²SCAN+rVV10", "program": "dft", "known_error": "On layered crystals in our tests, it missed measured formation enthalpies by 0.08 eV per atom and volumes by 1.9% on average. Its competing phases and elements may have used any of our builds. Put on one zero, their energies agreed within 0.13 meV per atom in nine of ten, but about one magnetic run in fifty ended in another state."}, "notes": ["The values with spin–orbit coupling rest on a further run, with no atom moved. All the others leave it out.", "The hull is built from a list of measured and predicted phases of these elements, in the same method. Most of those were relaxed by a learned potential and then loosely by DFT, which in a few left the potential's cell as it was.", "In our tests the cohesive energies of 22 transition metals missed by 0.4 eV per atom on average, and a compound carries its elements' errors in proportion.", "The formation energy leaves out zero-point energy, which matters with so much hydrogen.", "A label such as H1 counts that element's sites, in the structure's order.", "The formation energy is relative to bcc Na, fcc Au, diamond Si and H₂ molecules.", "Our list of phases has no other structure of this formula, so none was compared.", "The gap in r²SCAN+rVV10 is typically 20 to 30% too narrow, by our tests.", "With spin–orbit coupling a gap in r²SCAN+rVV10 is usually too narrow, so it needn't be nearer the real one than the gap without."], "structure": {"cell": {"a": 4.142, "b": 5.23, "c": 6.677, "alpha": 111.11, "beta": 91.66, "gamma": 107.17}, "sites": [["Na", "1a", 0, 0, 0], ["Au", "1a", 0.3219, 0.5315, 0.911], ["Si", "1a", 0.6426, 0.5913, 0.4423], ["H", "1a", 0.1861, 0.1871, 0.7565], ["H", "1a", 0.3303, 0.3308, 0.3591], ["H", "1a", 0.4622, 0.8811, 0.066], ["H", "1a", 0.544, 0.8567, 0.5211], ["H", "1a", 0.8547, 0.5889, 0.2655], ["H", "1a", 0.845, 0.5703, 0.621]], "relaxed_in": "r²SCAN+rVV10", "before_relaxation": {"source": "a calculated one from the Alexandria database", "space_group": "P1", "cell": {"a": 4.135, "b": 5.237, "c": 6.592, "alpha": 112.27, "beta": 91.74, "gamma": 104.32}, "sites": [["Na", "1a", 0, 0, 0], ["Au", "1a", 0.3501, 0.523, 0.9171], ["Si", "1a", 0.6814, 0.5724, 0.4415], ["H", "1a", 0.2345, 0.1748, 0.7631], ["H", "1a", 0.3716, 0.3248, 0.367], ["H", "1a", 0.471, 0.8757, 0.0712], ["H", "1a", 0.5915, 0.8492, 0.5198], ["H", "1a", 0.8859, 0.5457, 0.2539], ["H", "1a", 0.8899, 0.5546, 0.624]]}}, "values": {"formation_energy_eV_per_atom": -0.028, "energy_above_hull_meV_per_atom": 72, "cohesive_energy_eV_per_atom": 2.67, "band_gap_eV": 3.48, "gap_is_direct": false, "least_direct_gap_eV": 3.57, "density_g_per_cm3": 3.31, "volume_Å3_per_atom": 14.16, "magnetic_order": "none", "formation_energy_with_spin_orbit_eV_per_atom": -0.026, "band_gap_with_spin_orbit_eV": 3.29, "least_direct_gap_with_spin_orbit_eV": 3.37, "dimensions_of_bonding": 2, "is_polar": true, "nearest_neighbours_Å": {"Si–H": 1.48, "Au–H": 1.63, "Na–H": 2.23}, "neighbours": {"Na": "5 H at 2.23 to 2.61 Å", "Au": "2 H at 1.63 and 1.65 Å (179° apart)", "Si": "4 H (1 at 1.48 and 3 at 1.49 Å) [SiH₄ tetrahedron]", "H1": "1 Au at 1.63 Å and 1 Na at 2.23 Å", "H2 and H6": "1 Si at 1.49 Å and 1 Na at 2.46 to 2.61 Å", "H3": "1 Au at 1.65 Å and 2 Na at 2.23 and 2.26 Å", "H4 and H5": "1 Si at 1.48 to 1.49 Å"}, "shortest_distances_of_other_pairs_Å": {"Na–Au": 2.98, "Au–Si": 3.51, "Na–Si": 3.56}, "lowest_mixture_of_other_formulas": [{"formula": "H2", "space_group": "I4/mmm", "share_of_atoms": 0.444, "formation_energy_eV_per_atom": -0.004, "structure_is_from": "the Materials Project"}, {"formula": "Na2SiH6", "space_group": "Fm-3m", "share_of_atoms": 0.333, "formation_energy_eV_per_atom": -0.15, "structure_is_from": "Alexandria"}, {"formula": "NaAu3Si", "space_group": "Pa-3", "share_of_atoms": 0.185, "formation_energy_eV_per_atom": -0.263, "structure_is_from": "the Materials Project"}, {"formula": "Si", "share_of_atoms": 0.037}], "energy_above_that_mixture_meV_per_atom": 72}, "notes_on_the_results": {"notes": ["DFT reaches this structure both by itself and after a learned potential has taken the relaxation's first steps. No distortion of lower symmetry was looked for, except any that an order of spins or orbitals brings, so the crystal may be unstable against one.", "Through its 5 H, Na shares corners with 2 Na (Na–H–Na 135°) and 2 Si. Through its 4 H, Si shares corners with 2 Na. That count leaves out Au.", "The strongest bonds, judged by their lengths, form layers, and the shortest contact between those is Na–H at 2.61 Å. Between atoms other than H it is Au–Si at 3.51 Å.", "No moments survive from a start with parallel spins.", "The band gap is indirect, from the zone-boundary point k = (0, 0.5, −0.5) to the zone-boundary point k = (0.5, 0, 0). The least direct gap lies at the zone-boundary point k = (0.5, 0, 0). Here k is in the reciprocal axes of the conventional cell."]}, "run_times": {"relaxation_and_ground_state": ["The learned potential PET-MAD, first guess at the structure, which DFT may not use (9 atoms): 19 s on 4 vCPUs (AMD EPYC).", "r²SCAN+rVV10 single point, 3 runs (9 atoms): from 7 s (60 k-points) to 11 s (72 k-points, spin-polarised) on 4 vCPUs (Intel Xeon), summing to 29 s.", "r²SCAN+rVV10 relaxation, 5 runs (9 atoms): from 6 s (60 k-points, 5 steps) to 26 s (72 k-points, 13 steps) on 16 vCPUs, summing to 73 s.", "r²SCAN+rVV10 single point with band energies (9 atoms, 72 k-points, bands at 252 k-points): 13 s on 16 vCPUs (Intel Xeon).", "r²SCAN+rVV10 single point with band energies, 2 runs (9 atoms, 72 k-points): 9 s (bands at 30 k-points) and 10 s (bands at 45 k-points) on 4 vCPUs (Intel Xeon).", "r²SCAN+rVV10+SOC single point with band energies, 2 runs (9 atoms, 60 k-points): 7 s (with a search for the band edges over many further k-points) and 10 s (bands at 12 k-points) on 16 vCPUs.", "Together these used 32 vCPU-minutes."]}}